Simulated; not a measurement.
{"formula": "SrAl2SiO3N2", "space_group": "P2_12_12_1", "property": "second-order optical susceptibility", "method": {"name": "r²SCAN perturbation theory to third order, for the electrons at low frequency with the ions held", "program": "The DFT code, with our own scripts for the figures over directions", "known_error": "In our tests on 17 crystals with gaps over 1.5 eV in r²SCAN, a main entry was typically 15% from the one measured with infrared light and at worst 3 times it, in NaNO₂, and small entries were far rougher."}, "notes": ["The response has local fields but no excitons, and keeps r²SCAN's own gap, which is about 4.5 eV on its k-mesh, though a mesh can miss the band edges.", "d is half of χ⁽²⁾, in Voigt's notation with x, y and z along a, b and c. Symmetry, and Kleinman's at low frequency, gives the entries that aren't listed, and all change sign in the inverted crystal.", "A powder's d is Kurtz and Perry's root mean square over orientations, which ignores phase matching. The largest d is a size, without its sign.", "Miller's ratio is the powder's d over the cube of the mean linear susceptibility.", "The remaining notes are on the crystal's structure and ground state.", "The gap in r²SCAN is typically 20 to 30% too narrow, by our tests."], "structure": {"cell": {"a": 4.934, "b": 8.066, "c": 11.311}, "sites": [["Sr", "4a", 0.0155, 0.0429, 0.164], ["Al", "4a", 0.0032, 0.1632, 0.8382], ["Al", "4a", 0.0143, 0.4715, 0.0427], ["Si", "4a", 0.0031, 0.2979, 0.5747], ["O", "4a", 0.0452, 0.3466, 0.9169], ["O", "4a", 0.1276, 0.2084, 0.6955], ["O", "4a", 0.1517, 0.3689, 0.1679], ["N", "4a", 0.169, 0.9804, 0.9044], ["N", "4a", 0.21, 0.6565, 0.9922]], "relaxed_in": "r²SCAN", "starting_structure": "a calculated one from the Materials Project"}, "values": {"powder_d_pm_per_V": 0.65, "largest_d_with_pump_and_harmonic_polarised_alike_pm_per_V": 0.89, "light_polarised_for_that_d": "at θ = 55° from z and φ = 45° from x", "d_pm_per_V": {"d14": -0.77}, "refractive_indices_for_light_polarised": {"along a": 1.827, "along b": 1.809, "along c": 1.798}, "miller_ratio_pm_per_V": 0.055}, "ground_state": {"method": "r²SCAN", "program": "dft", "energy_above_hull_meV_per_atom": 3, "magnetic_order": "none"}, "run_times": {"this_property": ["r²SCAN DFPT Raman tensors and χ⁽²⁾ with their ground state (36 atoms, 16 k-points, 30-point k-mesh for the density and further k-points of its own for the field's response): 93 s on 16 vCPUs (AMD EPYC)."]}}